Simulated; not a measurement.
{"material": "monolayer ZrS₃ on TaN(110)", "family": "contacts to monolayer semiconductors", "design": {"channel": "ZrS3", "contact": "TaN", "face": "(110)"}, "system": "monolayer ZrS₃ on TaN(110)", "channel": "ZrS₃", "contact": "TaN", "contact_structure": "rock salt", "contact_face": "(110)", "method": "One unstrained sheet on a slab of the contact, relaxed in r²SCAN+rVV10 by our DFT code, with 0.1 eV of Gaussian smearing, from a structure that the learned potential PET-MAD had chosen and relaxed. The free sheet's HSE06 band edges, with spin–orbit shifts from r²SCAN in VASP, are placed by the electrostatic potential at the sheet's innermost atoms. The values are the cells' weighted mean.", "check_against_measurements": {"summary": "Against published spectra of 18 monolayers on clean conductors (such as those of Bruix et al.), hole barriers were 0.20 eV off (root mean square, and 0.64 at worst), and the change from one channel to another 0.13 eV off, while three monolayer transistors' electron barriers (Xing et al. and Liu et al.) were 0.16 to 0.63 eV under the calculated ones. The change from one contact to another is much less sure: in those spectra it was 0.23 eV off, no better than predicting no change (0.20), and in devices, mostly of thicker flakes that were calculated as one sheet, it was 0.34 eV off against 0.42, a gain that rests on one laboratory's series, with only 5 of 14 large calculated changes measured at half their size or more. One more measured contact gave no result, as its relaxation didn't settle. A later comparison, with one spectrum each of MoSSe, WSSe, PtTe₂, phosphorene, arsenene and PbI₂ (such as that of Sakano et al.), was worse: their hole barriers were 0.38 eV off (0.73 for phosphorene), and a change of channel 0.41 eV, against 0.73 for predicting none. Beyond those, only the dichalcogenides of Mo and W, PtSe₂, InSe and GaSe were compared. The other properties, the metallic compounds and most of the other contacts weren't.", "properties": {"electron barrier": {"bar": "missed, with an error of 0.23 eV in a change of contact in spectra, against 0.20 for predicting no change, though it met the bar in devices and, over all the spectra, for a change of channel", "least_change_taken_as_resolved": "0.45 eV"}, "hole barrier": {"bar": "missed, with an error of 0.23 eV in a change of contact in spectra, against 0.20 for predicting no change, though it met the bar in devices and, over all the spectra, for a change of channel", "least_change_taken_as_resolved": "0.45 eV"}}, "failed": {"a barrier's change between two contacts, against spectra": "an error in a change of 0.23 eV, against a bar of 0.40 and 0.20 for predicting no change, though it beat that against devices"}}, "limits": "This is an ideal, clean and static contact to an undoped sheet, unlike a metal that is evaporated straight onto one. The free sheet's edges are moved rigidly, which leaves out the contact's screening of the gap and the mixing of their states. Barriers read from transistors can be far lower. Only pure Fe, Co and Ni have spin, and no charge density wave is looked for, though a contact's free top layer can relax into one. The sheet can shift one thin slab's work function by up to about 0.3 eV.", "caution": "Some of these results are doubtful; see the notes after them.", "definitions": "The electron barrier is the sheet's conduction edge less the Fermi level, and the hole barrier the Fermi level less its valence edge. The spacing is between the two facing planes of atoms. The work of separation parts the two without letting either relax.", "free_sheet": {"structure": "ZrSe₃ type", "lattice_A": [3.635, 5.155], "ionisation_energy_eV": 6.634, "electron_affinity_eV": 4.61}, "values": {"electron_barrier_eV": -0.426, "hole_barrier_eV": 2.45, "work_function_of_slab_underside_eV": 4.342, "vacuum_level_change_on_adding_sheet_eV": 0.196, "rigid_work_of_separation_J_per_m2": 7.007, "spacing_between_outer_planes_A": 2.448}, "cells": [{"contact_thickness": "6 planes", "contact_strains": [0.0176, 0.0147], "area_A2": 56.21, "weight": 0.5, "values": {"electron_barrier_eV": -0.356, "hole_barrier_eV": 2.38, "work_function_of_slab_underside_eV": 4.455, "vacuum_level_change_on_adding_sheet_eV": 0.073, "rigid_work_of_separation_J_per_m2": 6.391, "spacing_between_outer_planes_A": 2.251}, "largest_force_eV_per_A": 0.052, "structure_from_learned_potential": {"cell_A": [[3.635, 5.155, 0.0], [-7.269, 5.155, 0.0], [0.0, 0.0, 30.595]], "symbols": ["Zr", "Zr", "S", "S", "S", "S", "S", "S", "Zr", "Zr", "S", "S", "S", "S", "S", "S", "Zr", "Zr", "S", "S", "S", "S", "S", "S", "Ta", "Ta", "Ta", "Ta", "N", "N", "N", "N", "Ta", "Ta", "Ta", "Ta", "N", "N", "N", "N", "Ta", "Ta", "Ta", "Ta", "N", "N", "N", "N", "Ta", "Ta", "Ta", "Ta", "N", "N", "N", "N", "Ta", "Ta", "Ta", "Ta", "N", "N", "N", "N", "Ta", "Ta", "Ta", "Ta", "N", "N", "N", "N"], "positions_A": [[-4.133, 9.64, 21.985], [-2.322, 12.162, 19.076], [-2.583, 11.412, 16.422], [-2.343, 10.648, 23.576], [-4.259, 13.171, 17.889], [-2.306, 13.819, 23.595], [-4.058, 12.192, 21.107], [-2.272, 14.764, 19.99], [-0.47, 4.5, 21.978], [1.489, 7.012, 19.37], [-0.857, 6.463, 16.611], [1.347, 5.574, 23.498], [0.512, 9.28, 16.49], [1.361, 8.651, 23.592], [-0.349, 7.077, 21.113], [1.286, 9.636, 20.105], [-0.496, 9.638, 22.046], [1.139, 12.167, 19.742], [-0.156, 12.3, 17.862], [1.359, 10.725, 23.524], [-1.369, 14.506, 16.374], [1.316, 13.738, 23.566], [-0.734, 12.207, 21.241], [1.353, 14.771, 20.018], [-1.867, 5.178, 14.791], [1.757, 2.612, 14.659], [-3.702, 2.623, 14.759], [-0.094, 0.014, 14.678], [-1.992, 1.439, 14.455], [-5.606, 3.966, 14.408], [-0.194, 3.982, 14.488], [-3.785, 6.563, 14.444], [-2.951, 7.88, 13.092], [0.677, 5.32, 13.092], [-4.745, 5.309, 13.076], [-1.134, 2.749, 13.095], [-2.948, 4.026, 13.191], [-6.603, 6.591, 13.166], [-1.139, 6.593, 13.215], [-4.783, 9.184, 13.116], [0.0, 0.0, 11.644], [-3.635, 2.577, 11.644], [1.817, 2.577, 11.644], [-1.817, 5.155, 11.644], [-3.635, 6.444, 11.499], [0.0, 3.866, 11.499], [-5.452, 3.866, 11.499], [-1.817, 1.289, 11.499], [-0.909, 2.577, 10.017], [-4.543, 5.155, 10.017], [0.909, 5.155, 10.017], [-2.726, 7.732, 10.017], [-4.543, 9.021, 10.027], [-0.909, 6.444, 10.027], [-6.361, 6.444, 10.027], [-2.726, 3.866, 10.027], [-1.817, 5.155, 8.349], [-5.452, 7.732, 8.349], [0.0, 7.732, 8.349], [-3.635, 10.31, 8.349], [-1.817, 1.289, 8.55], [-5.452, 3.866, 8.55], [0.0, 3.866, 8.55], [-3.635, 6.444, 8.55], [-2.726, 7.732, 7.142], [0.909, 5.155, 7.142], [-4.543, 5.155, 7.142], [-0.909, 2.577, 7.142], [-2.726, 3.866, 7.0], [-6.361, 6.444, 7.0], [-0.909, 6.444, 7.0], [-4.543, 9.021, 7.0]]}, "structure_after_dft": {"cell_A": [[3.635, 5.155, 0.0], [-7.269, 5.155, 0.0], [0.0, 0.0, 30.595]], "symbols": ["Zr", "Zr", "S", "S", "S", "S", "S", "S", "Zr", "Zr", "S", "S", "S", "S", "S", "S", "Zr", "Zr", "S", "S", "S", "S", "S", "S", "Ta", "Ta", "Ta", "Ta", "N", "N", "N", "N", "Ta", "Ta", "Ta", "Ta", "N", "N", "N", "N", "Ta", "Ta", "Ta", "Ta", "N", "N", "N", "N", "Ta", "Ta", "Ta", "Ta", "N", "N", "N", "N", "Ta", "Ta", "Ta", "Ta", "N", "N", "N", "N", "Ta", "Ta", "Ta", "Ta", "N", "N", "N", "N"], "positions_A": [[-3.729, 10.438, 21.777], [-1.893, 13.021, 18.642], [-2.338, 11.332, 16.562], [-1.949, 11.419, 23.445], [-4.13, 13.396, 17.58], [-1.878, 14.608, 23.439], [-3.484, 13.008, 20.965], [-1.93, 15.604, 19.829], [-0.07, 5.286, 21.85], [1.908, 7.858, 19.477], [-0.651, 6.324, 16.605], [1.758, 6.354, 23.382], [0.458, 9.31, 16.511], [1.737, 9.406, 23.442], [-0.076, 7.857, 21.068], [1.719, 10.434, 19.989], [-0.116, 10.424, 21.867], [1.536, 13.02, 19.541], [0.357, 12.641, 17.607], [1.723, 11.466, 23.436], [-1.508, 14.575, 16.425], [1.68, 14.516, 23.393], [-0.36, 13.02, 20.989], [1.756, 15.578, 19.859], [-1.814, 5.242, 14.848], [1.805, 2.527, 14.719], [-3.687, 2.564, 14.77], [0.047, 0.046, 14.773], [-1.967, 1.444, 14.487], [-5.627, 3.941, 14.492], [-0.226, 3.987, 14.468], [-3.752, 6.563, 14.486], [-2.984, 7.904, 13.114], [0.663, 5.337, 13.136], [-4.776, 5.31, 13.133], [-1.183, 2.768, 13.113], [-2.972, 4.074, 13.286], [-6.633, 6.625, 13.278], [-1.184, 6.616, 13.281], [-4.79, 9.231, 13.301], [0.0, 0.0, 11.796], [-3.635, 2.577, 11.796], [1.817, 2.577, 11.796], [-1.817, 5.155, 11.796], [-3.635, 6.444, 11.49], [0.0, 3.866, 11.49], [-5.452, 3.866, 11.49], [-1.817, 1.289, 11.49], [-0.909, 2.577, 9.986], [-4.543, 5.155, 9.986], [0.909, 5.155, 9.986], [-2.726, 7.732, 9.986], [-4.543, 9.021, 10.163], [-0.909, 6.444, 10.163], [-6.361, 6.444, 10.163], [-2.726, 3.866, 10.163], [-1.817, 5.155, 8.492], [-5.452, 7.732, 8.492], [0.0, 7.732, 8.492], [-3.635, 10.31, 8.492], [-1.817, 1.289, 8.468], [-5.452, 3.866, 8.468], [0.0, 3.866, 8.468], [-3.635, 6.444, 8.468], [-2.726, 7.732, 7.177], [0.909, 5.155, 7.177], [-4.543, 5.155, 7.177], [-0.909, 2.577, 7.177], [-2.726, 3.866, 7.09], [-6.361, 6.444, 7.09], [-0.909, 6.444, 7.09], [-4.543, 9.021, 7.09]]}}, {"contact_thickness": "7 planes", "contact_strains": [0.0176, 0.0147], "area_A2": 56.21, "weight": 0.5, "values": {"electron_barrier_eV": -0.496, "hole_barrier_eV": 2.519, "work_function_of_slab_underside_eV": 4.229, "vacuum_level_change_on_adding_sheet_eV": 0.318, "rigid_work_of_separation_J_per_m2": 7.623, "spacing_between_outer_planes_A": 2.645}, "largest_force_eV_per_A": 0.037, "structure_from_learned_potential": {"cell_A": [[3.635, 5.155, 0.0], [-7.269, 5.155, 0.0], [0.0, 0.0, 33.135]], "symbols": ["Zr", "Zr", "S", "S", "S", "S", "S", "S", "Zr", "Zr", "S", "S", "S", "S", "S", "S", "Zr", "Zr", "S", "S", "S", "S", "S", "S", "Ta", "Ta", "Ta", "Ta", "N", "N", "N", "N", "Ta", "Ta", "Ta", "Ta", "N", "N", "N", "N", "Ta", "Ta", "Ta", "Ta", "N", "N", "N", "N", "Ta", "Ta", "Ta", "Ta", "N", "N", "N", "N", "Ta", "Ta", "Ta", "Ta", "N", "N", "N", "N", "Ta", "Ta", "Ta", "Ta", "N", "N", "N", "N", "Ta", "Ta", "Ta", "Ta", "N", "N", "N", "N"], "positions_A": [[-3.785, 10.021, 24.548], [-1.989, 12.554, 21.705], [-2.51, 11.417, 18.061], [-1.952, 10.995, 26.102], [-3.954, 12.975, 20.281], [-1.955, 14.202, 26.135], [-3.608, 12.6, 23.788], [-1.961, 15.186, 22.511], [-0.131, 4.904, 24.546], [1.937, 7.427, 22.155], [-0.858, 6.416, 18.177], [1.675, 5.969, 26.075], [0.785, 9.1, 18.158], [1.679, 8.971, 26.062], [-0.183, 7.45, 23.573], [1.671, 10.02, 22.555], [-0.157, 9.981, 24.523], [1.384, 12.565, 22.054], [-0.074, 12.353, 20.207], [1.66, 11.049, 26.062], [-1.114, 14.32, 18.021], [1.666, 14.077, 26.055], [-0.31, 12.589, 23.75], [1.632, 15.147, 22.482], [-1.782, 5.119, 16.423], [1.959, 2.462, 16.37], [-3.603, 2.562, 16.384], [0.133, -0.115, 16.275], [-1.923, 1.368, 16.004], [-5.474, 3.845, 16.04], [-0.108, 3.948, 15.998], [-3.633, 6.469, 16.015], [-2.78, 7.771, 14.6], [0.825, 5.218, 14.639], [-4.592, 5.181, 14.61], [-0.989, 2.637, 14.652], [-2.787, 3.928, 14.828], [-6.425, 6.512, 14.835], [-0.986, 6.486, 14.842], [-4.648, 9.052, 14.787], [0.0, 0.0, 13.3], [-3.635, 2.577, 13.3], [1.817, 2.577, 13.3], [-1.817, 5.155, 13.3], [-3.635, 6.444, 13.001], [0.0, 3.866, 13.001], [-5.452, 3.866, 13.001], [-1.817, 1.289, 13.001], [-0.909, 2.577, 11.482], [-4.543, 5.155, 11.482], [0.909, 5.155, 11.482], [-2.726, 7.732, 11.482], [-4.543, 9.021, 11.733], [-0.909, 6.444, 11.733], [-6.361, 6.444, 11.733], [-2.726, 3.866, 11.733], [-1.817, 5.155, 10.154], [-5.452, 7.732, 10.154], [0.0, 7.732, 10.154], [-3.635, 10.31, 10.154], [-1.817, 1.289, 9.948], [-5.452, 3.866, 9.948], [0.0, 3.866, 9.948], [-3.635, 6.444, 9.948], [-2.726, 7.732, 8.356], [0.909, 5.155, 8.356], [-4.543, 5.155, 8.356], [-0.909, 2.577, 8.356], [-2.726, 3.866, 8.625], [-6.361, 6.444, 8.625], [-0.909, 6.444, 8.625], [-4.543, 9.021, 8.625], [-7.269, 5.155, 7.171], [-3.635, 2.577, 7.171], [-5.452, 7.732, 7.171], [-1.817, 5.155, 7.171], [-3.635, 6.444, 7.0], [0.0, 3.866, 7.0], [-1.817, 9.021, 7.0], [1.817, 6.444, 7.0]]}, "structure_after_dft": {"cell_A": [[3.635, 5.155, 0.0], [-7.269, 5.155, 0.0], [0.0, 0.0, 33.135]], "symbols": ["Zr", "Zr", "S", "S", "S", "S", "S", "S", "Zr", "Zr", "S", "S", "S", "S", "S", "S", "Zr", "Zr", "S", "S", "S", "S", "S", "S", "Ta", "Ta", "Ta", "Ta", "N", "N", "N", "N", "Ta", "Ta", "Ta", "Ta", "N", "N", "N", "N", "Ta", "Ta", "Ta", "Ta", "N", "N", "N", "N", "Ta", "Ta", "Ta", "Ta", "N", "N", "N", "N", "Ta", "Ta", "Ta", "Ta", "N", "N", "N", "N", "Ta", "Ta", "Ta", "Ta", "N", "N", "N", "N", "Ta", "Ta", "Ta", "Ta", "N", "N", "N", "N"], "positions_A": [[-3.823, 10.081, 24.556], [-2.015, 12.654, 21.798], [-2.637, 11.495, 18.031], [-2.005, 11.044, 26.177], [-3.924, 13.094, 20.313], [-2.006, 14.266, 26.172], [-3.67, 12.661, 23.844], [-2.004, 15.245, 22.552], [-0.173, 4.957, 24.535], [1.913, 7.483, 22.143], [-0.94, 6.494, 18.1], [1.631, 6.012, 26.121], [0.702, 9.144, 18.088], [1.639, 9.05, 26.108], [-0.188, 7.506, 23.621], [1.626, 10.082, 22.585], [-0.205, 10.053, 24.535], [1.335, 12.661, 22.142], [-0.103, 12.373, 20.282], [1.618, 11.108, 26.113], [-1.166, 14.362, 18.012], [1.627, 14.143, 26.114], [-0.35, 12.653, 23.841], [1.626, 15.219, 22.544], [-1.881, 5.205, 16.392], [1.838, 2.544, 16.325], [-3.696, 2.622, 16.275], [-0.007, -0.001, 16.251], [-1.972, 1.409, 16.003], [-5.577, 3.942, 16.003], [-0.195, 3.995, 16.0], [-3.745, 6.531, 16.023], [-2.942, 7.885, 14.623], [0.684, 5.313, 14.653], [-4.753, 5.3, 14.615], [-1.143, 2.744, 14.654], [-2.941, 4.048, 14.787], [-6.578, 6.62, 14.8], [-1.147, 6.586, 14.795], [-4.79, 9.165, 14.771], [0.0, 0.0, 13.318], [-3.635, 2.577, 13.318], [1.817, 2.577, 13.318], [-1.817, 5.155, 13.318], [-3.635, 6.444, 13.03], [0.0, 3.866, 13.03], [-5.452, 3.866, 13.03], [-1.817, 1.289, 13.03], [-0.909, 2.577, 11.502], [-4.543, 5.155, 11.502], [0.909, 5.155, 11.502], [-2.726, 7.732, 11.502], [-4.543, 9.021, 11.672], [-0.909, 6.444, 11.672], [-6.361, 6.444, 11.672], [-2.726, 3.866, 11.672], [-1.817, 5.155, 10.138], [-5.452, 7.732, 10.138], [0.0, 7.732, 10.138], [-3.635, 10.31, 10.138], [-1.817, 1.289, 9.931], [-5.452, 3.866, 9.931], [0.0, 3.866, 9.931], [-3.635, 6.444, 9.931], [-2.726, 7.732, 8.298], [0.909, 5.155, 8.298], [-4.543, 5.155, 8.298], [-0.909, 2.577, 8.298], [-2.726, 3.866, 8.567], [-6.361, 6.444, 8.567], [-0.909, 6.444, 8.567], [-4.543, 9.021, 8.567], [-7.269, 5.155, 7.166], [-3.635, 2.577, 7.166], [-5.452, 7.732, 7.166], [-1.817, 5.155, 7.166], [-3.635, 6.444, 6.969], [0.0, 3.866, 6.969], [-1.817, 9.021, 6.969], [1.817, 6.444, 6.969]]}}], "notes_on_the_results": {"notes": ["in the first cell, the atoms of the sheet's lowest plane lie from 1.79 to 2.98 Å over the contact's top plane, and the barriers are means over places that differ by up to 0.09 eV", "in the second cell, the atoms of the sheet's lowest plane lie from 1.85 to 4.15 Å over the contact's top plane, and the barriers are means over places that differ by up to 0.20 eV", "in the slab's own method the sheet's conduction edge lies at −0.64 eV from the Fermi level, so with 0.1 eV of smearing electrons enter that band and hold the Fermi level there; the electron barrier uses HSE06's edge with its spin–orbit shift, which lies at +0.21 eV from that one", "a bond in the sheet has changed by over 10%, so the barriers only say where the free sheet's edges would lie"]}, "run_times": ["starting structure from the learned potential PET-MAD, 2 runs (72 to 80 atoms): 79 to 100 s each on 16 vCPUs (AMD EPYC).", "r²SCAN+rVV10 relaxation in our DFT code, 2 runs (72 to 80 atoms): 549 to 2,035 s each on 16 vCPUs (AMD EPYC, Intel Xeon).", "r²SCAN+rVV10 single point in our DFT code, 2 runs (72 to 80 atoms): 88 to 227 s each on 60 vCPUs (Intel Xeon).", "r²SCAN+rVV10 single points on the whole and its two parts in our DFT code, 2 runs (72 to 80 atoms): 97 to 138 s each on 16 vCPUs (AMD EPYC)."]}